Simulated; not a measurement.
{"material": "amorphous Sc₀.₈Ti₀.₂O₁.₆ on Si", "family": "amorphous insulators on silicon, germanium and other cubic channels", "design": {"channel": "Si", "host": "Sc", "guest": "Ti", "share": 0.2, "nitrogen": 0}, "what": "one periodic stack of amorphous Sc₀.₈Ti₀.₂O₁.₆ and Si(001), with two interfaces", "formula": "Sc36Ti9O88Si88", "method": "A stack is periodic, with two abrupt interfaces on Si(001), and has no native oxide, interlayer, hydrogen or fixed charge. The insulator has just enough extra anions to take the electrons of the faces' cut bonds. The insulator was melted and quenched between the faces by the learned potential PET-MAD, with every mass set to 25 u, under restraints that keep the channel whole, its back bonds free of anions, the anions apart and the film unpolarised. Then r²SCAN relaxed it for up to about eight steps at one k-point, with the channel's inner planes held, and lined up the two sides by the potentials at their atoms. The insulator's edges are medians over 6 cells of the glass alone, which PET-MAD quenched and r²SCAN relaxed. They are from PBE0 with 1/ε∞ of exact exchange, in one snapshot of PET-MAD's zero-point and 300 K vibrations. The channel's edges are HSE06's at r²SCAN's lattice, with the valence edge raised as spin–orbit coupling raises r²SCAN's. The code is our DFT code, but for the channel's lattice and spin–orbit shift and the glass's ε∞, which are VASP's.", "check_against_measurements": {"summary": "This method failed its check, against internal photoemission from one group on 12 channels and photoemission from seven groups on silicon. Between channels, a change in the insulator's conduction edge over the channel's valence edge was 0.68 eV off (root mean square), where 0.5 was allowed and predicting no change gives 0.70. A change of insulator was 0.69 eV off for electrons, against 0.64, and 0.87 for holes, against 0.92. Without silica, both were about twice as far off as predicting no change. Against internal photoemission, the conduction edges of insulators other than silica lay 0.5 eV too low on silicon, on average, and 0.5 eV too high on germanium. Barriers for holes were 0.7 eV too high on average, and Al₂O₃'s and HfO₂'s on silicon 0.9 to 2.3 eV too high. Nine of the alloy channels weren't compared, SiGe among them. The channel's gap, which the barrier for electrons subtracts, is unchecked, as are the density, the permittivity and the bonds.", "properties": {}}, "caveats": ["The potential feels no long-range field, and it sets where the ions near the interface end up, and so the interface's dipole. Melting eight pairs again in r²SCAN moved their mean barriers by up to 0.7 eV, and the standard errors leave that out.", "A stack has a gap if r²SCAN gives it over 0.3 eV at its one k-point. The others are averaged in, and the mean is unsound if they are the majority.", "By our own rule, a cell is partly crystallised if its cations' strongest Bragg peak is over half a perfect crystal's. Glassy ones have 0.15 to 0.4 of it, and some lie between.", "The hybrid's gaps of these glasses can miss those of real films by about 2 eV either way. Silica's is 9.9 eV against a measured 8.9 (Afanas'ev and Stesmans, 2000)."], "against_photoemission": "This very pair wasn't compared. In the check's Sc₂O₃ on Si, the insulator's conduction edge over the channel's valence edge is 0.33 eV below one group's measured value, and the barrier for holes is 0.51 eV above what follows from that group's gap of the insulator. This design may miss by another amount.", "this_stack": {"electron_barrier_ev": 1.001, "hole_barrier_ev": 3.419, "r2scan_gap_at_one_k_point_ev": 0.85}, "mean_of_all_stacks": {"electron_barrier_ev": 0.99, "hole_barrier_ev": 3.43, "percent_with_a_gap": 100.0}, "partly_crystallised": false, "strongest_bragg_peak_of_the_cations": 0.316, "mean_atom_of_the_channel_faces": {"bonds_to_insulator_anions": 2.0, "bonds_to_insulator_cations": 0.0, "bonds_along_the_face": 0.0, "share_with_under_four_bonds": 0.0}, "largest_force_left_ev_angstrom": 0.11, "quench_ps": 14.4, "structure_from_learned_potential": {"lattice_angstrom": [[10.88, 0.0, 0.0], [0.0, 10.88, 0.0], [0.0, 0.0, 29.997]], "sites_fractional": [["Si", 0.9842, 0.9797, 0.4565], ["Si", 0.2768, 0.2663, 0.4515], ["Si", 0.9906, 0.4712, 0.4615], ["Si", 0.2779, 0.7532, 0.4621], ["Si", 0.4804, 0.9701, 0.4556], ["Si", 0.7868, 0.2572, 0.4582], ["Si", 0.4799, 0.4728, 0.4534], ["Si", 0.786, 0.7647, 0.4519], ["Si", 0.1271, 0.3728, 0.41], ["Si", 0.3805, 0.118, 0.4089], ["Si", 0.1329, 0.868, 0.4148], ["Si", 0.3762, 0.6201, 0.4095], ["Si", 0.6338, 0.3664, 0.4132], ["Si", 0.8835, 0.1211, 0.4079], ["Si", 0.6303, 0.8698, 0.4105], ["Si", 0.8886, 0.6152, 0.4105], ["Si", 0.0034, 0.2501, 0.3629], ["Si", 0.2481, 0.9968, 0.3648], ["Si", 0.0065, 0.7487, 0.3651], ["Si", 0.2475, 0.5006, 0.3635], ["Si", 0.5057, 0.2479, 0.3645], ["Si", 0.7489, 0.0011, 0.3638], ["Si", 0.5011, 0.7485, 0.3641], ["Si", 0.7511, 0.4989, 0.3653], ["Si", 0.125, 0.125, 0.3174], ["Si", 0.375, 0.375, 0.3174], ["Si", 0.125, 0.625, 0.3174], ["Si", 0.375, 0.875, 0.3174], ["Si", 0.625, 0.125, 0.3174], ["Si", 0.875, 0.375, 0.3174], ["Si", 0.625, 0.625, 0.3174], ["Si", 0.875, 0.875, 0.3174], ["Si", 0.0, 0.0, 0.272], ["Si", 0.25, 0.25, 0.272], ["Si", 0.0, 0.5, 0.272], ["Si", 0.25, 0.75, 0.272], ["Si", 0.5, 0.0, 0.272], ["Si", 0.75, 0.25, 0.272], ["Si", 0.5, 0.5, 0.272], ["Si", 0.75, 0.75, 0.272], ["Si", 0.125, 0.375, 0.2267], ["Si", 0.375, 0.125, 0.2267], ["Si", 0.125, 0.875, 0.2267], ["Si", 0.375, 0.625, 0.2267], ["Si", 0.625, 0.375, 0.2267], ["Si", 0.875, 0.125, 0.2267], ["Si", 0.625, 0.875, 0.2267], ["Si", 0.875, 0.625, 0.2267], ["Si", 0.0, 0.25, 0.1813], ["Si", 0.25, 0.0, 0.1813], ["Si", 0.0, 0.75, 0.1813], ["Si", 0.25, 0.5, 0.1813], ["Si", 0.5, 0.25, 0.1813], ["Si", 0.75, 0.0, 0.1813], ["Si", 0.5, 0.75, 0.1813], ["Si", 0.75, 0.5, 0.1813], ["Si", 0.125, 0.125, 0.136], ["Si", 0.375, 0.375, 0.136], ["Si", 0.125, 0.625, 0.136], ["Si", 0.375, 0.875, 0.136], ["Si", 0.625, 0.125, 0.136], ["Si", 0.875, 0.375, 0.136], ["Si", 0.625, 0.625, 0.136], ["Si", 0.875, 0.875, 0.136], ["Si", 0.9924, 0.0043, 0.0905], ["Si", 0.2572, 0.2488, 0.0893], ["Si", 0.997, 0.502, 0.0908], ["Si", 0.2502, 0.751, 0.0894], ["Si", 0.5001, 0.9977, 0.0884], ["Si", 0.7474, 0.2541, 0.0892], ["Si", 0.4941, 0.5012, 0.0909], ["Si", 0.7523, 0.7529, 0.0895], ["Si", 0.1303, 0.3823, 0.0475], ["Si", 0.3781, 0.1213, 0.0405], ["Si", 0.1109, 0.8718, 0.0472], ["Si", 0.38, 0.6271, 0.0428], ["Si", 0.6122, 0.3757, 0.0452], ["Si", 0.875, 0.1336, 0.0423], ["Si", 0.6292, 0.8744, 0.0419], ["Si", 0.8753, 0.6274, 0.0436], ["Si", 0.0325, 0.2395, 0.002], ["Si", 0.2192, 0.0089, 0.0038], ["Si", 0.0129, 0.7353, 0.9947], ["Si", 0.2257, 0.5278, 0.9997], ["Si", 0.5189, 0.2348, 0.993], ["Si", 0.7316, 0.0256, 0.9976], ["Si", 0.5294, 0.7253, 0.9956], ["Si", 0.7278, 0.5148, 0.0039], ["Sc", 0.1684, 0.1514, 0.6907], ["O", 0.8791, 0.8745, 0.4673], ["O", 0.7863, 0.0211, 0.8573], ["O", 0.4604, 0.7825, 0.9529], ["Sc", 0.5042, 0.3974, 0.7184], ["Sc", 0.4196, 0.2062, 0.8839], ["Sc", 0.1848, 0.0069, 0.901], ["O", 0.5905, 0.2523, 0.5783], ["O", 0.9065, 0.7779, 0.8403], ["Sc", 0.4475, 0.942, 0.6579], ["O", 0.1149, 0.5889, 0.6878], ["O", 0.5906, 0.2207, 0.8508], ["O", 0.0179, 0.0429, 0.5036], ["O", 0.57, 0.7535, 0.5627], ["O", 0.2226, 0.2021, 0.4956], ["O", 0.0551, 0.5226, 0.5059], ["O", 0.8179, 0.7515, 0.6427], ["Sc", 0.6506, 0.6188, 0.8916], ["Sc", 0.2213, 0.7922, 0.8247], ["Sc", 0.682, 0.2417, 0.7938], ["O", 0.9489, 0.5535, 0.8076], ["O", 0.0656, 0.1668, 0.5795], ["O", 0.9661, 0.3634, 0.735], ["O", 0.0622, 0.489, 0.6093], ["O", 0.5269, 0.9055, 0.8183], ["O", 0.6834, 0.4084, 0.7535], ["O", 0.026, 0.315, 0.9544], ["O", 0.9554, 0.7696, 0.9464], ["O", 0.323, 0.3736, 0.8587], ["Sc", 0.8697, 0.8844, 0.901], ["O", 0.0901, 0.0228, 0.7403], ["O", 0.1629, 0.6656, 0.8729], ["O", 0.3351, 0.7449, 0.7073], ["O", 0.305, 0.9285, 0.7735], ["Ti", 0.2877, 0.3139, 0.7953], ["O", 0.0519, 0.8503, 0.6707], ["O", 0.3513, 0.6683, 0.7963], ["O", 0.7739, 0.9949, 0.5714], ["O", 0.137, 0.6476, 0.9844], ["O", 0.2531, 0.7034, 0.5123], ["Sc", 0.4195, 0.8734, 0.5525], ["O", 0.0989, 0.2063, 0.8193], ["O", 0.123, 0.7387, 0.7658], ["O", 0.26, 0.9931, 0.6684], ["O", 0.5678, 0.7818, 0.6598], ["Sc", 0.7212, 0.9041, 0.8063], ["O", 0.5319, 0.212, 0.7461], ["O", 0.0265, 0.4175, 0.8788], ["O", 0.636, 0.1388, 0.9826], ["O", 0.2428, 0.1802, 0.9085], ["Sc", 0.2377, 0.5856, 0.7424], ["O", 0.8016, 0.421, 0.9715], ["O", 0.7547, 0.1753, 0.5029], ["O", 0.8483, 0.4186, 0.6544], ["Sc", 0.7269, 0.7834, 0.7015], ["O", 0.3381, 0.494, 0.6936], ["O", 0.5141, 0.0143, 0.5063], ["O", 0.8103, 0.614, 0.732], ["O", 0.8477, 0.2621, 0.5867], ["Sc", 0.6286, 0.0955, 0.549], ["O", 0.5171, 0.1213, 0.6638], ["O", 0.3398, 0.1424, 0.8219], ["Ti", 0.2086, 0.1328, 0.5505], ["O", 0.6347, 0.6175, 0.9762], ["Sc", 0.4637, 0.7899, 0.7588], ["Sc", 0.676, 0.1202, 0.9025], ["Sc", 0.7121, 0.3755, 0.6073], ["Sc", 0.4173, 0.6547, 0.6548], ["O", 0.2389, 0.9322, 0.9584], ["O", 0.5397, 0.5904, 0.7287], ["O", 0.1788, 0.4387, 0.783], ["Sc", 0.9792, 0.6138, 0.868], ["Ti", 0.6348, 0.6208, 0.5333], ["O", 0.613, 0.558, 0.8269], ["Sc", 0.1807, 0.8791, 0.6143], ["Ti", 0.6393, 0.0986, 0.7076], ["O", 0.1251, 0.1243, 0.9935], ["O", 0.3166, 0.8495, 0.8801], ["O", 0.8583, 0.8676, 0.7471], ["O", 0.4177, 0.4069, 0.7801], ["O", 0.7584, 0.2186, 0.707], ["O", 0.0019, 0.0181, 0.9021], ["O", 0.2553, 0.2029, 0.7478], ["Sc", 0.4677, 0.0545, 0.7812], ["Sc", 0.9389, 0.7151, 0.7749], ["O", 0.3189, 0.2079, 0.5837], ["O", 0.821, 0.5364, 0.8968], ["Sc", 0.1918, 0.8679, 0.7191], ["Sc", 0.9858, 0.6686, 0.6426], ["Sc", 0.2992, 0.6948, 0.9192], ["O", 0.8561, 0.2627, 0.8129], ["O", 0.5079, 0.0435, 0.9038], ["Sc", 0.1858, 0.3547, 0.9081], ["O", 0.4526, 0.6213, 0.8902], ["O", 0.6789, 0.7927, 0.8848], ["Sc", 0.1554, 0.5946, 0.5555], ["O", 0.5248, 0.5362, 0.4997], ["O", 0.3858, 0.8588, 0.4747], ["Ti", 0.8877, 0.3851, 0.9198], ["O", 0.996, 0.1381, 0.6676], ["O", 0.1779, 0.3109, 0.6565], ["O", 0.0836, 0.7328, 0.5918], ["O", 0.8856, 0.3652, 0.4739], ["Sc", 0.6878, 0.8562, 0.6064], ["O", 0.53, 0.9728, 0.5943], ["O", 0.651, 0.76, 0.7683], ["O", 0.7064, 0.5277, 0.5734], ["Sc", 0.0011, 0.3774, 0.8004], ["Sc", 0.4608, 0.2519, 0.6215], ["Ti", 0.1825, 0.0714, 0.792], ["O", 0.74, 0.9719, 0.6789], ["Sc", 0.4244, 0.5302, 0.8337], ["Sc", 0.9002, 0.1183, 0.5484], ["O", 0.1348, 0.9612, 0.8338], ["Sc", 0.9345, 0.1402, 0.8559], ["O", 0.6787, 0.0586, 0.7728], ["O", 0.4818, 0.2802, 0.944], ["O", 0.509, 0.9525, 0.724], ["Ti", 0.8221, 0.3802, 0.712], ["Ti", 0.6672, 0.5819, 0.7668], ["O", 0.264, 0.4846, 0.9495], ["O", 0.7675, 0.9816, 0.9477], ["Sc", 0.5025, 0.8717, 0.8871], ["O", 0.7435, 0.6967, 0.4974], ["O", 0.5578, 0.3867, 0.6541], ["O", 0.3774, 0.3697, 0.4679], ["O", 0.8274, 0.2394, 0.903], ["Sc", 0.9292, 0.9855, 0.6959], ["O", 0.2992, 0.5556, 0.6088], ["O", 0.3494, 0.806, 0.6164], ["Sc", 0.9927, 0.2955, 0.625], ["O", 0.251, 0.9676, 0.5603], ["Ti", 0.1977, 0.4779, 0.6495]]}, "structure_after_r2scan": {"lattice_angstrom": [[10.88, 0.0, 0.0], [0.0, 10.88, 0.0], [0.0, 0.0, 29.997]], "sites_fractional": [["Si", 0.98, 0.9801, 0.4547], ["Si", 0.2748, 0.2665, 0.4498], ["Si", 0.9874, 0.4724, 0.4592], ["Si", 0.2741, 0.7533, 0.4602], ["Si", 0.4775, 0.9693, 0.4534], ["Si", 0.7841, 0.258, 0.456], ["Si", 0.4775, 0.4729, 0.4526], ["Si", 0.7823, 0.7646, 0.4507], ["Si", 0.1256, 0.3735, 0.4092], ["Si", 0.3786, 0.118, 0.4079], ["Si", 0.1301, 0.8684, 0.4144], ["Si", 0.3741, 0.6195, 0.4091], ["Si", 0.6314, 0.3673, 0.4128], ["Si", 0.8813, 0.1215, 0.4068], ["Si", 0.6282, 0.8698, 0.4097], ["Si", 0.8853, 0.6157, 0.4097], ["Si", 0.0027, 0.2499, 0.3623], ["Si", 0.2466, 0.9957, 0.3642], ["Si", 0.0049, 0.7485, 0.3645], ["Si", 0.2469, 0.4999, 0.3628], ["Si", 0.5046, 0.248, 0.3639], ["Si", 0.7481, 0.0003, 0.363], ["Si", 0.4995, 0.7477, 0.3635], ["Si", 0.7498, 0.4982, 0.3646], ["Si", 0.125, 0.125, 0.3174], ["Si", 0.375, 0.375, 0.3174], ["Si", 0.125, 0.625, 0.3174], ["Si", 0.375, 0.875, 0.3174], ["Si", 0.625, 0.125, 0.3174], ["Si", 0.875, 0.375, 0.3174], ["Si", 0.625, 0.625, 0.3174], ["Si", 0.875, 0.875, 0.3174], ["Si", 0.0, 0.0, 0.272], ["Si", 0.25, 0.25, 0.272], ["Si", 0.0, 0.5, 0.272], ["Si", 0.25, 0.75, 0.272], ["Si", 0.5, 0.0, 0.272], ["Si", 0.75, 0.25, 0.272], ["Si", 0.5, 0.5, 0.272], ["Si", 0.75, 0.75, 0.272], ["Si", 0.125, 0.375, 0.2267], ["Si", 0.375, 0.125, 0.2267], ["Si", 0.125, 0.875, 0.2267], ["Si", 0.375, 0.625, 0.2267], ["Si", 0.625, 0.375, 0.2267], ["Si", 0.875, 0.125, 0.2267], ["Si", 0.625, 0.875, 0.2267], ["Si", 0.875, 0.625, 0.2267], ["Si", 0.0, 0.25, 0.1813], ["Si", 0.25, 0.0, 0.1813], ["Si", 0.0, 0.75, 0.1813], ["Si", 0.25, 0.5, 0.1813], ["Si", 0.5, 0.25, 0.1813], ["Si", 0.75, 0.0, 0.1813], ["Si", 0.5, 0.75, 0.1813], ["Si", 0.75, 0.5, 0.1813], ["Si", 0.125, 0.125, 0.136], ["Si", 0.375, 0.375, 0.136], ["Si", 0.125, 0.625, 0.136], ["Si", 0.375, 0.875, 0.136], ["Si", 0.625, 0.125, 0.136], ["Si", 0.875, 0.375, 0.136], ["Si", 0.625, 0.625, 0.136], ["Si", 0.875, 0.875, 0.136], ["Si", 0.9913, 0.0059, 0.0904], ["Si", 0.2547, 0.2513, 0.0893], ["Si", 0.9956, 0.5038, 0.0903], ["Si", 0.2475, 0.753, 0.0892], ["Si", 0.4978, 0.0, 0.0885], ["Si", 0.7462, 0.2554, 0.0892], ["Si", 0.4922, 0.503, 0.0911], ["Si", 0.7509, 0.7547, 0.0894], ["Si", 0.1285, 0.3844, 0.0465], ["Si", 0.3753, 0.1248, 0.0405], ["Si", 0.1099, 0.8752, 0.0464], ["Si", 0.3765, 0.6292, 0.0424], ["Si", 0.6108, 0.3786, 0.0454], ["Si", 0.8734, 0.1355, 0.0416], ["Si", 0.6259, 0.8766, 0.0417], ["Si", 0.8741, 0.6306, 0.0428], ["Si", 0.03, 0.2429, 0.0009], ["Si", 0.2167, 0.0148, 0.0036], ["Si", 0.0116, 0.7394, 0.994], ["Si", 0.2236, 0.5313, 0.9988], ["Si", 0.5162, 0.2387, 0.9941], ["Si", 0.7272, 0.0287, 0.998], ["Si", 0.5247, 0.7287, 0.9956], ["Si", 0.7226, 0.5207, 0.0041], ["Sc", 0.1612, 0.1629, 0.6903], ["O", 0.8752, 0.8748, 0.4659], ["O", 0.779, 0.0312, 0.858], ["O", 0.457, 0.7848, 0.952], ["Sc", 0.4988, 0.4103, 0.7156], ["Sc", 0.4146, 0.2183, 0.8846], ["Sc", 0.1791, 0.0157, 0.9018], ["O", 0.5855, 0.2543, 0.5772], ["O", 0.9027, 0.7892, 0.8424], ["Sc", 0.435, 0.9486, 0.6558], ["O", 0.1068, 0.5964, 0.6863], ["O", 0.5836, 0.2348, 0.8517], ["O", 0.0114, 0.0455, 0.5018], ["O", 0.5637, 0.759, 0.5621], ["O", 0.2141, 0.2033, 0.4932], ["O", 0.0495, 0.526, 0.504], ["O", 0.8068, 0.7588, 0.6425], ["Sc", 0.6451, 0.6269, 0.8881], ["Sc", 0.2153, 0.8008, 0.8249], ["Sc", 0.6733, 0.2475, 0.7942], ["O", 0.9443, 0.5688, 0.8073], ["O", 0.0597, 0.1609, 0.5799], ["O", 0.9695, 0.3708, 0.7356], ["O", 0.0564, 0.4894, 0.6076], ["O", 0.5063, 0.904, 0.8185], ["O", 0.6892, 0.4135, 0.7481], ["O", 0.0194, 0.3206, 0.9531], ["O", 0.9555, 0.7744, 0.945], ["O", 0.3172, 0.3839, 0.8577], ["Sc", 0.8678, 0.8958, 0.9018], ["O", 0.0789, 0.0379, 0.7407], ["O", 0.1591, 0.6712, 0.8719], ["O", 0.3252, 0.7582, 0.7062], ["O", 0.2967, 0.9398, 0.7722], ["Ti", 0.2817, 0.3241, 0.7947], ["O", 0.0491, 0.8545, 0.669], ["O", 0.3431, 0.675, 0.7944], ["O", 0.7657, 0.0001, 0.5706], ["O", 0.1344, 0.6507, 0.9823], ["O", 0.2486, 0.7063, 0.511], ["Sc", 0.4129, 0.8767, 0.5505], ["O", 0.0889, 0.2156, 0.8193], ["O", 0.1149, 0.7514, 0.765], ["O", 0.25, 0.0047, 0.667], ["O", 0.5567, 0.7932, 0.66], ["Sc", 0.7026, 0.9061, 0.8109], ["O", 0.5309, 0.2234, 0.7425], ["O", 0.0194, 0.4269, 0.8777], ["O", 0.632, 0.1421, 0.982], ["O", 0.237, 0.1897, 0.9072], ["Sc", 0.2246, 0.596, 0.7407], ["O", 0.7917, 0.4271, 0.97], ["O", 0.7499, 0.1763, 0.5008], ["O", 0.8357, 0.3926, 0.6562], ["Sc", 0.7219, 0.7996, 0.7022], ["O", 0.3324, 0.5083, 0.6928], ["O", 0.5101, 0.0138, 0.5043], ["O", 0.8086, 0.6437, 0.7334], ["O", 0.847, 0.2722, 0.5816], ["Sc", 0.6222, 0.0984, 0.5467], ["O", 0.5102, 0.1259, 0.6623], ["O", 0.3318, 0.1538, 0.822], ["Ti", 0.2015, 0.1342, 0.5482], ["O", 0.6299, 0.6223, 0.976], ["Sc", 0.4521, 0.7969, 0.7586], ["Sc", 0.668, 0.1293, 0.9046], ["Sc", 0.7066, 0.3762, 0.6053], ["Sc", 0.4073, 0.6662, 0.6542], ["O", 0.2389, 0.9393, 0.9578], ["O", 0.5409, 0.5958, 0.7252], ["O", 0.1739, 0.4499, 0.7824], ["Sc", 0.9736, 0.6243, 0.8689], ["Ti", 0.6296, 0.6251, 0.5331], ["O", 0.6098, 0.5632, 0.8236], ["Sc", 0.1705, 0.8892, 0.6128], ["Ti", 0.6143, 0.0959, 0.7099], ["O", 0.1222, 0.1283, 0.99], ["O", 0.3069, 0.8554, 0.8806], ["O", 0.8444, 0.8901, 0.7507], ["O", 0.4142, 0.412, 0.7785], ["O", 0.7745, 0.1837, 0.7199], ["O", 0.9957, 0.0298, 0.9016], ["O", 0.2499, 0.2117, 0.7476], ["Sc", 0.4548, 0.0584, 0.7847], ["Sc", 0.932, 0.7357, 0.7768], ["O", 0.3131, 0.2104, 0.5803], ["O", 0.8144, 0.5458, 0.8956], ["Sc", 0.1779, 0.8809, 0.718], ["Sc", 0.9807, 0.6928, 0.6441], ["Sc", 0.2923, 0.6967, 0.9194], ["O", 0.8482, 0.2732, 0.8113], ["O", 0.501, 0.0513, 0.9009], ["Sc", 0.1779, 0.3627, 0.9074], ["O", 0.448, 0.6308, 0.8874], ["O", 0.669, 0.8022, 0.879], ["Sc", 0.1458, 0.6016, 0.554], ["O", 0.522, 0.5385, 0.4989], ["O", 0.3828, 0.8585, 0.4721], ["Ti", 0.8804, 0.394, 0.9197], ["O", 0.9864, 0.1597, 0.6689], ["O", 0.1804, 0.3178, 0.6544], ["O", 0.0753, 0.742, 0.59], ["O", 0.883, 0.3656, 0.4716], ["Sc", 0.679, 0.8639, 0.6068], ["O", 0.5199, 0.9796, 0.5928], ["O", 0.6369, 0.7688, 0.7674], ["O", 0.7, 0.5329, 0.5739], ["Sc", 0.9948, 0.3914, 0.8015], ["Sc", 0.4523, 0.2556, 0.6192], ["Ti", 0.1735, 0.0832, 0.7923], ["O", 0.7279, 0.9802, 0.6776], ["Sc", 0.4195, 0.5376, 0.8315], ["Sc", 0.8945, 0.1199, 0.5466], ["O", 0.1304, 0.9701, 0.8337], ["Sc", 0.924, 0.1515, 0.8559], ["O", 0.6506, 0.0617, 0.779], ["O", 0.4803, 0.2836, 0.9444], ["O", 0.5, 0.9645, 0.7234], ["Ti", 0.8251, 0.3479, 0.7135], ["Ti", 0.6687, 0.5896, 0.7636], ["O", 0.2608, 0.4909, 0.9476], ["O", 0.759, 0.9853, 0.9472], ["Sc", 0.4906, 0.8767, 0.8884], ["O", 0.7399, 0.6967, 0.4966], ["O", 0.5474, 0.3885, 0.6518], ["O", 0.3756, 0.3688, 0.4672], ["O", 0.8185, 0.2499, 0.9015], ["Sc", 0.8963, 0.0347, 0.7057], ["O", 0.2902, 0.5664, 0.6076], ["O", 0.34, 0.8148, 0.6153], ["Sc", 0.9898, 0.3027, 0.6213], ["O", 0.2451, 0.9706, 0.5574], ["Ti", 0.1902, 0.4865, 0.6478]]}, "definitions": "The barrier for holes is the channel's valence edge less the insulator's, and that for electrons is the insulator's conduction edge less the channel's. By our own rule, the glass's valence edge passes over one filled level for every 20 anions, which in oxides usually puts it 0.2 to 0.7 eV under the highest, and with nitrogen can put it further. Its conduction edge passes over up to as many empty levels that are spread over fewer than ten atoms.", "run_times": ["r²SCAN and HSE06 on the channel's crystal in our DFT code (8 atoms): 26 s on 16 vCPUs (Intel Xeon).", "melt, quench and vibrations of the glass with PET-MAD, 6 runs (104 atoms): 1,713 to 5,032 s each on 4 vCPUs (AMD EPYC).", "r²SCAN relaxation of the glass in our DFT code, 6 runs (104 atoms): 136 to 363 s each on 16 vCPUs (AMD EPYC).", "levels of the glass in our DFT code, once with HSE06 and twice with dielectric-dependent PBE0, 6 runs (104 atoms): 237 to 515 s each on 16 vCPUs (AMD EPYC, Intel Xeon).", "melt and quench of the insulator on the channel with PET-MAD, 10 runs (221 atoms): 498 to 1,504 s each on 16 vCPUs (AMD EPYC, Intel Xeon).", "r²SCAN relaxation of the stack in our DFT code, 10 runs (221 atoms): 108 to 782 s each on 16 vCPUs (AMD EPYC, Intel Xeon)."]}